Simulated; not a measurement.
{"series": "Knocking atoms off bare TiN(100), then modified (added O: 16 in the cell, or 22.4 per nm²), along the normal", "what_changes": "the kicked atoms", "about": "These values are gathered from the members' own records, and the series may have further members that aren't given here. A pair of members is compared in the methods that have both. The methods disagree on it if two put it in opposite orders, each by more than any stated margin, and it's otherwise too close to tell if one is within that margin. Signs are counted likewise. A percentage is null where the mean size is within the margin. Agreement between methods doesn't show that they're right.", "quantities": [{"quantity": "the least kick that takes it off, in eV", "methods_and_checks": ["Molecular dynamics in r²SCAN in VASP, on few k-points, with each threshold found to within 3%. Where surfaces are compared, each has one site, chosen for its few bonds to the host, and beside a foreign atom if any is. It needn't be the easiest site. A group's atoms all get the same velocity, and the threshold for a recoil of just one of them could be quite different. A sample was searched again in other functionals. Three thresholds in r²SCAN were checked against electron-beam damage. A threshold's largest part is the energy to free an atom, which was checked by 24 elements' cohesive energies, without zero-point or spin–orbit terms. In r²SCAN those are a mean of 0.36 eV (6%) off, and the differences between elements 0.51 eV (25%), of which 94% have the right sign. The three thresholds meet the marks that were set beforehand, and those differences miss theirs, of 20%. Neither check has a surface of this sort, so it's unchecked."], "members": [{"member": "O from atom 46, with 2 bonds to Ti", "note": "Its own record lists doubts.", "r²SCAN": 9.65}, {"member": "Ti from atom 35, with 5 bonds to O", "r²SCAN": 14.3}]}, {"quantity": "the frozen removal energy, in eV", "methods_and_checks": ["In VASP, on few k-points. The energy to take the kicked atoms far away with every atom frozen, theirs and the slab's, as single points on the r²SCAN structure. The slab and the free atoms are each neutral, and each the lowest that a few starting spins led to. The other methods start from r²SCAN's electronic states, and only rVV10 has long-range dispersion. Nothing relaxes, so it's more than a desorption energy. It can't be measured."], "members": [{"member": "O from atom 46, with 2 bonds to Ti", "note": "Its own record lists doubts.", "r²SCAN": 8.79, "r²SCAN+rVV10": 8.87, "PBEsol": 9.2, "RPBE": 8.25}, {"member": "Ti from atom 35, with 5 bonds to O", "r²SCAN": 14.54, "r²SCAN+rVV10": 14.82, "PBEsol": 15.18, "RPBE": 13.07}], "agreement": {"margin": 0.1, "all methods": {"on_each_member's_sign": {"agree": 2, "disagree": 0}, "on_each_pair's_order": {"agree": 1, "disagree": 0}}, "r²SCAN+rVV10 against r²SCAN": {"on_each_member's_sign": {"agree": 2, "disagree": 0}, "on_each_pair's_order": {"agree": 1, "disagree": 0}, "mean_difference": 0.18, "mean_absolute_difference_as_percent_of_the_mean_size": 1.5, "mean_absolute_difference_in_changes_between_members_as_percent_of_their_mean_size": 3.5}, "PBEsol against r²SCAN": {"on_each_member's_sign": {"agree": 2, "disagree": 0}, "on_each_pair's_order": {"agree": 1, "disagree": 0}, "mean_difference": 0.525, "mean_absolute_difference_as_percent_of_the_mean_size": 4.5, "mean_absolute_difference_in_changes_between_members_as_percent_of_their_mean_size": 4.0}, "RPBE against r²SCAN": {"on_each_member's_sign": {"agree": 2, "disagree": 0}, "on_each_pair's_order": {"agree": 1, "disagree": 0}, "mean_difference": -1.0, "mean_absolute_difference_as_percent_of_the_mean_size": 8.6, "mean_absolute_difference_in_changes_between_members_as_percent_of_their_mean_size": 16.2}}}]}